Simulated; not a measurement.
{"formula": "EuNbO4", "space_group": "C2/c", "property": "band gap", "method": {"name": "HSE06, without phonons or spin–orbit coupling", "program": "dft", "known_error": "We have no test on trivalent europium, whose empty 4f level may set the gap, and in our tests on three chalcogenides of divalent europium, whose gaps start from 4f levels, HSE06 was 1 to 1.5 eV narrower than the measured gap."}, "notes": ["HSE06 with spin–orbit coupling isn't set up here for magnets.", "Spin–orbit coupling, which is left out, splits a partly filled f shell, and may change this gap markedly.", "Coordinates of k are in the reciprocal axes of the conventional cell.", "The remaining notes are on the crystal's structure and ground state.", "r²SCAN puts Eu's filled 4f levels too high, which narrows the gap of a compound of divalent Eu or closes it, and its volume can be 5% too small. It also binds trivalent Eu too weakly, by about 0.6 eV for each Eu atom beyond its usual error, in our test against measurement.", "r²SCAN can choose the wrong magnetic order, or give one to a crystal that really has none."], "caution": "The crystal's structure or ground state is in some doubt; see the notes after the results.", "structure": {"cell": {"a": 7.168, "b": 11.105, "c": 5.141, "beta": 131.48}, "sites": [["Eu", "4e", 0, 0.1283, 0.25], ["Nb", "4e", 0, 0.6069, 0.25], ["O", "8f", 0.1573, 0.2899, 0.6644], ["O", "8f", 0.2417, 0.4686, 0.1954]], "relaxed_in": "r²SCAN", "starting_structure": "a calculated one from the Materials Project"}, "values": {"band_gap_eV": 3.32, "gap_type": "direct", "valence_top_at": "Γ", "conduction_bottom_at": "Γ", "least_direct_gap_eV": 3.32, "band_gap_with_spin_orbit_eV": null}, "measured": ["The measured optical gap is 4.73 eV, from a fit that allows for excitons, at an unstated temperature, by diffuse reflectance, on a powder, taken here to be of the form with space group C2/c (Garg et al., arXiv:2401.13477, 2024).", "A measured optical gap includes the effect of vibrations, which usually narrow it, by as much as 1 eV in the widest gaps. The exciton's binding lowers it too, and only some calculations include that. It can lie above a calculated one where the gap is indirect or forbidden, or where it is read from a Tauc plot, which depends on the kind of transition that is assumed.", "Measured: band gap 4.73 eV (monoclinic fergusonite, powder, UV-vis diffuse reflectance)."], "ground_state": {"method": "r²SCAN", "program": "dft", "energy_above_hull_meV_per_atom": 0, "band_gap_eV": 0.58, "magnetic_order": "ferromagnetic", "kind_of_order_is_decided_in_this_method": false}, "notes_on_the_results": {"notes": ["Both edges belong to the majority spin.", "The conduction bands are as low at a point near k = (0.24, 0, 0.07), to within 0.01 eV.", "The remaining notes are on the crystal's structure and ground state.", "Its Eu has a moment of about 6 μB, which marks it as trivalent, or nearly so. The real trivalent ion has no moment in its ground state, since its orbital moment, which is left out here, cancels its spin. r²SCAN also puts its one empty majority-spin 4f level at or just above the Fermi level, which closes any real gap or makes it far too narrow.", "The magnetic order is undecided, since the lowest states are too close to rank with confidence.", "The gap depends on the order: in r²SCAN and on the same k-points, another state, with opposed spins and no net moment, has a gap that is 0.21 eV wider."]}, "run_times": {"this_property": ["HSE06 single point with band energies (12 atoms, 45 k-points, bands at 9 k-points, spin-polarised): 40 s on 16 vCPUs (AMD EPYC)."]}}